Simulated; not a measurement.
{"material": "amorphous Si₅₂Al₂₅Zr₂₃ oxide", "nominal_atomic_percent": {"Al": 8.7, "O": 65.22, "Si": 18.09, "Zr": 8.0}, "how_its_cells_were_made": "The learned potential PET-MAD-S 1.6 cooled 6 melts of about 100 atoms (starting temperature 3600 to 4300 K) at 80 to 95 K/ps, with its pressure corrected to DFT's, to 45% of their starting temperature, and then to 300 K in a few ps. VASP, in r²SCAN+rVV10 without spin, then relaxed each glass's atoms and volume at 0 K. Springs kept the hot anions from pairing. So fast a quench leaves more disorder than a real glass has, and the composition may really crystallise or unmix.", "cell": "Number 2 of 6. One cell's values scatter about the glass's.", "atoms_in_the_cell": {"Al": 10, "O": 67, "Si": 18, "Zr": 8}, "structure": {"method": "A learned potential's quench, last relaxed in r²SCAN+rVV10 by our DFT code.", "cubic_cell_side_angstrom": 11.126, "positions_angstrom": {"Al": [[1.8, 3.02, 8.63], [4.73, 10.21, 3.89], [3.48, 6.15, 8.21], [1.71, 6.7, 5.69], [1.46, 8.66, 8.02], [10.39, 3.99, 8.11], [4.2, 0.0, 1.33], [6.36, 10.83, 8.52], [4.16, 5.19, 2.02], [8.94, 9.56, 8.44]], "O": [[4.64, 6.83, 1.29], [9.92, 10.93, 8.0], [2.28, 4.82, 8.55], [7.66, 6.83, 8.11], [10.12, 5.7, 8.18], [7.17, 9.36, 7.74], [3.38, 2.43, 7.66], [2.27, 7.22, 7.31], [7.49, 8.32, 1.15], [1.26, 9.94, 1.25], [2.52, 8.23, 2.62], [2.84, 9.72, 8.53], [10.18, 1.54, 5.82], [9.9, 1.66, 9.8], [0.7, 7.9, 9.39], [8.01, 6.38, 3.55], [0.93, 10.12, 3.93], [5.4, 5.46, 3.29], [1.13, 1.22, 8.57], [4.75, 3.37, 9.63], [6.08, 7.45, 6.04], [7.75, 3.16, 10.38], [5.41, 0.23, 2.56], [3.18, 10.72, 2.77], [0.19, 3.88, 9.58], [8.83, 3.08, 7.95], [2.61, 5.51, 2.64], [0.13, 10.54, 10.17], [8.81, 0.63, 3.8], [0.64, 5.36, 5.69], [6.37, 1.86, 4.96], [5.44, 0.3, 7.09], [6.32, 10.36, 4.7], [5.05, 8.58, 3.15], [9.84, 8.28, 7.73], [7.38, 5.23, 0.9], [0.55, 3.11, 4.44], [9.42, 4.34, 4.84], [3.33, 6.37, 5.13], [0.01, 5.39, 3.1], [0.89, 5.83, 0.6], [1.75, 1.22, 5.78], [6.1, 2.98, 7.39], [7.41, 2.77, 1.88], [7.45, 0.95, 8.96], [1.18, 9.85, 6.69], [9.03, 6.65, 5.92], [9.96, 9.98, 5.4], [7.1, 4.81, 5.53], [8.38, 9.49, 10.06], [10.96, 1.0, 1.08], [7.96, 0.55, 6.28], [4.21, 3.85, 0.98], [5.09, 7.6, 8.41], [0.59, 7.89, 5.15], [4.57, 4.97, 7.33], [3.13, 6.84, 9.83], [0.5, 3.19, 7.13], [3.72, 10.43, 5.36], [1.23, 3.5, 1.77], [9.66, 3.77, 0.87], [9.83, 9.62, 1.12], [5.36, 10.14, 9.7], [7.66, 10.99, 1.01], [4.08, 9.34, 0.76], [4.16, 1.29, 0.22], [2.29, 2.82, 10.41]], "Si": [[11.06, 4.59, 4.5], [0.53, 2.23, 5.79], [10.89, 0.51, 9.04], [4.65, 3.41, 8.01], [8.06, 3.75, 0.75], [6.48, 7.83, 7.57], [11.04, 10.58, 0.65], [0.37, 9.44, 5.3], [6.38, 0.39, 5.75], [8.4, 2.15, 9.32], [1.2, 5.1, 2.02], [3.85, 2.83, 10.92], [1.88, 9.74, 2.71], [4.02, 8.19, 1.98], [8.39, 5.64, 4.89], [8.31, 9.58, 0.52], [9.2, 6.85, 7.52], [9.29, 0.29, 5.29]], "Zr": [[2.96, 0.14, 6.89], [7.58, 2.95, 6.18], [7.28, 0.95, 2.58], [1.11, 6.06, 9.8], [0.19, 2.8, 0.31], [6.8, 6.7, 2.02], [5.12, 5.89, 5.27], [4.03, 8.77, 9.82]]}}, "density": {"method": "The volume that VASP's r²SCAN+rVV10 gave after the learned potential's quench.", "known_error": "It was 4% from the measured density (root mean square) in 45 oxide glasses and dense films.", "g_per_cm3": 3.11}, "thermal_conductivity": {"method": "Calculated by the harmonic theory of Allen and Feldman, in r²SCAN+rVV10 without spin, by our plane-wave PAW DFT code. That relaxed the cell's atoms again at its volume, to 0.003 eV/Å, and found its force constants by perturbation theory, at 500 eV and Γ. They were interpolated to 4×4×4 wavevectors, with the long-ranged forces of the Born charges. A mode's diffusivity sums its couplings to the others by the heat flux, and we gave that sum's delta function a Gaussian's standard deviation of 1.4 meV, which is four spacings of the lower half of the modes. The modes have Bose–Einstein statistics, and the structure is frozen at every temperature. Anharmonicity, the long free paths of sound waves, any electrons' heat and a film's interfaces are left out.", "known_error": "It usually reads low, and it failed its check on films. For about 55 bulk oxide glasses at room temperature, it gave a median 0.8 of the measured value, and 0.65 to 1.1 for eight in ten. About a quarter of those were measured as diffusivities, which we multiplied by our own heat capacities. For 19 oxide and nitride films the median was 0.8 too, but that range was 0.5 to 1.6, and it predicted the changes between one laboratory's films no better than assuming none. In–Zn and In–Ga–Zn oxides read 0.45 to 0.75, and no oxide of Hf or Zr could be checked. Other temperatures are nearly unchecked, and the cold values can be much lower still, as Si₃N₄'s was at 100 K.", "at_300_k_w_per_m_k": 0.793, "along_x_y_and_z_at_300_k_w_per_m_k": [0.823, 0.808, 0.748], "by_temperature_w_per_m_k": {"100 K": 0.405, "150 K": 0.554, "200 K": 0.659, "250 K": 0.735, "300 K": 0.793, "400 K": 0.872, "500 K": 0.92, "600 K": 0.952}}, "dielectric_response": {"method": "Perturbation theory in r²SCAN+rVV10 by our DFT code, on a shifted 2×2×2 mesh, with the ions' part from the harmonic modes at Γ. One soft mode can dominate that part in a cell.", "known_error": "These weren't themselves checked against measurements. In 356 oxide cells both constants were a median 2% above those of a method in VASP, whose static constant erred by about 25% against measured oxides. That one was 1.6 to 1.8 times too high for five of nine films with much La or Zr, and only 0.4 to 0.6 of the four highest measured constants, those of Nb₂O₅, SrTa₂O₆, LaLuO₃ and a bismuth borate.", "electronic_dielectric_constant": 2.77, "static_dielectric_constant": 7.5, "mean_born_charges_e": {"Al": 2.82, "O": -1.85, "Si": 3.37, "Zr": 4.39}}, "run_times": ["r²SCAN+rVV10 relaxation, perturbation theory with a field and Allen–Feldman sums in our DFT code (103 atoms): 423 s on 16 vCPUs (AMD EPYC)."]}